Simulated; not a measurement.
{"formula": "SrPt6Al12", "space_group": "R-3m", "property": "optical response and colour of a metal", "method": {"name": "r²SCAN", "program": "dft", "known_error": "In our tests on 21 metals, its reflectance near 633 nm missed the measured one by 4 percentage points in the median, but by 19 to 28 in copper, TiN and AuAl₂, and in an earlier test by 38 in VN."}, "notes": ["The spectrum is that of independent particles, without local fields or spin–orbit coupling. The free electrons' damping isn't calculated, but taken as 0.1 eV. The transitions between bands are smeared by 0.1 eV, and their lifetimes, which would smooth peaks and dips, are left out.", "A reflectance is a flat surface's at normal incidence, and the colour is that of its mirror reflection in daylight. They and ε are means over polarisations. The film is free-standing and has that mean ε, and the sunlight is AM1.5G. The sphere is far smaller than the wavelength, and a value for a range is a mean over photon energy.", "The lowest plasmon is taken as the first energy at which ε₁ rises through zero with an ε₂ under 2, or under 5 if that zero is sharp. The strongest peak of energy loss can lie far higher. Over 8 eV ε₁ often grazes zero, so the plasmon can be many eV wide, and another zero could have counted. Its energy hasn't been tested against measurement."], "structure": {"cell": {"a": 11.453, "c": 8.621}, "sites": [["Sr", "3a", 0, 0, 0], ["Pt", "18h", 0.1417, 0.8583, 0.5849], ["Al", "18g", 0.3825, 0, 0.5], ["Al", "18h", 0.0871, 0.9129, 0.3205]], "relaxed_in": "r²SCAN", "starting_structure": "a calculated one from the Alexandria database"}, "values": {"unscreened_plasma_energy_of_free_electrons_eV": 1.69, "least_unscreened_plasma_energy_over_polarisations_eV": 1.57, "polarisation_of_plasmon_and_onset": "along c", "lowest_plasmon_eV": 17.1, "interband_onset_eV": null, "reflectance_percent": {"450 nm": 55, "550 nm": 55, "633 nm": 54, "650 nm": 54}, "permittivity_at_633_nm": {"ε1": 8.1, "ε2": 25}, "interband_ε2": {"0.5 eV": 36, "0.75 eV": 24, "1 eV": 24, "1.25 eV": 28, "1.5 eV": 31, "2 eV": 25, "3 eV": 20, "5 eV": 7.1}, "colour_CIELAB": {"L*": 79, "a*": 0, "b*": 0, "C*": 1}, "sunlight_absorbed_by_an_opaque_piece_percent": 45, "daylight_through_a_10_nm_film_percent": 18, "width_of_hyperbolic_range_eV": 0.0, "absorption_of_a_small_sphere_in_water_um2_per_um3": {"400 to 700 nm": 11, "700 to 1350 nm": 3.3}, "mean_interband_ε2_from_800_to_2500_nm": 27}, "ground_state": {"method": "r²SCAN", "program": "dft", "energy_above_hull_meV_per_atom": 79, "magnetic_order": "none"}, "notes_on_the_results": {"notes": ["The free electrons' plasma energy is 1.69 eV (1.6 across c and 1.9 along c). The plasmon is given for light polarised along c, where the crystal conducts best. That polarisation's ε₁ first rises through zero at 0.12 eV, but with an ε₂ of 217 that is too damped to count as a plasmon. The lowest zero that is sharp, or has little loss, is the plasmon at 17.10 eV.", "Up to 8 eV, the mean ε₂ of the transitions between bands has a local peak of 31 at 1.5 eV. For light polarised along c, the ε₂ of the transitions between bands is already over 1 at 0.3 eV, the lowest energy that is looked at, so no onset is given. A clear window, in which it stays under 1 just above the plasmon, is looked for only where the plasmon lies under 5 eV.", "The absorption of a small sphere of it in water has no strong, clear peak between 0.5 and 5 eV, but rises to 74 μm² per μm³ by 5 eV. The sphere's plasmon needs ε₁ near −3.5 and a small ε₂.", "From 2.73 eV to 3.40 eV, ε₁ is negative for one polarisation and positive for another, and that is the widest of several such stretches. But to count as hyperbolic it has to be larger in size than ε₂ in both, and no such range is 0.05 eV wide. Within that stretch it comes nearest at 2.86 eV, where ε is −4.1 + 24i across c and 2.7 + 17i along c."]}, "run_times": {"this_property": ["r²SCAN single point with independent-particle optics (19 atoms, 6×6×6 k-mesh, 209 bands, k·p interpolation between the k-points): 42 s on 16 vCPUs (AMD EPYC)."]}}